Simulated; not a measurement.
{"title": "Selective deposition: the packing of a layer of SiMe₂(NMe₂)₂ [bis(dimethylamino)dimethylsilane] on wurtzite CoO(0001) with 5.7 bridging OH per nm² (a model of cobalt's native oxide)", "series": [{"series": "Selective deposition: a layer of SiMe₂(NMe₂)₂ [bis(dimethylamino)dimethylsilane] on each surface", "what_changes": "the surface"}, {"series": "Selective deposition: a layer of each inhibitor on wurtzite CoO(0001) with 5.7 bridging OH per nm² (a model of cobalt's native oxide)", "what_changes": "the inhibitor"}], "layer": "a layer of SiC₄H₁₂N from SiMe₂(NMe₂)₂, held by Si–O bonds, in place of some of the face's H", "equation": "SiMe₂(NMe₂)₂ + H* → SiC₄H₁₂N* + C₂H₇N", "notation": "A star marks what is bound to the surface.", "method": {"slab": "The slab was cut from the bulk crystal, with 3 bilayers, an OH across each pair of top Co, and H on half of its back's O, so that every Co is Co(II) with four bonds. The whole slab was relaxed, and its lowest bilayer then held. An anneal with a learned potential moved half of the OH to other pairs, which r²SCAN+rVV10 found lower. Its moments are opposed, in the lowest collinear order that a search found, and its lattice is kept hexagonal. For this record DFT relaxed all but the 40 held atoms of the slab's 120 (Co₄₈H₁₆O₅₆), in a periodic cell of 12.74 by 12.74 Å at 120° (1.40 nm²) that is 27.5 Å high.", "dft": "Plane-wave PAW DFT, with a cutoff of 540 eV (around which the plane waves fade out), the Γ point alone, Gaussian smearing of 0.01 eV and a dipole correction. Each gas is one molecule in a box, at the same cutoff. Structures were converged on r²SCAN+rVV10's own forces, nearly always to 0.04 eV/Å, and to 0.1 unless a doubt says otherwise, by our optimiser, in which a learned potential only chooses the next point. Each energy is then a single point with a search for lower electronic states, magnetic ones included. That search keeps the slab's magnetic order. The values in HSE06-D3(BJ), optB88-vdW and rev-vdW-DF2 are such single points on r²SCAN+rVV10's structures, and not those methods' own minima or saddles.", "form": "Its form is the product of a first reaction on the clean face: exchange of its NMe₂ with the face's O–H.", "search": "Molecules were added one at a time, from 405 starts in all, which the potential PET-MAD (PET-MAD-S 1.6, learned from r²SCAN without spin), with D3(BJ) added, relaxed and ranked. In that search each took the lowest site that was left, and the earlier ones kept theirs, though DFT may have preferred other sites at each coverage. The best were also annealed from 450 K with a second learned potential. At each listed coverage DFT took a few steps from the best few of each search, and relaxed the lowest. A lower packing may exist."}, "known_errors": ["This method's transition states missed our check against measurements: r²SCAN+rVV10 put 18 of 19, mostly of small molecules on silicon and metals, lower against the gas than experiments do, and was off by 0.38 eV on average (76% of their mean size, or 3.7 decades in a rate at 250 °C), and rev-vdW-DF2 by 0.30 eV (59%). A second check judged r²SCAN+rVV10's mean errors by pass marks that we fixed beforehand. Its measurements are mostly of small molecules, and its desorptions mostly of weakly bound ones, near 200 K. The 55 free-energy barriers to desorption from metals were 22% off, mostly too high, which passes, but is no better than guessing one value for all (rev-vdW-DF2 was 30% off, mostly too low, and misses). Without Au and Ag r²SCAN+rVV10's error is 32%, which would miss. The 31 on bare oxides and graphite were 18% off, which passes (rev-vdW-DF2 was 29% off, and misses). The 20 prefactors of desorption were 1.5 decades off, mostly too high, which only just passes, but is no better than guessing one value for all. The 16 free-energy barriers to a first reaction on metals were 26% off, mostly too low, which misses (rev-vdW-DF2 was 26% off, mostly too low, and misses). The 14 free-energy barriers to a layer's decomposition on metals were 51% off, mostly too high, which misses, and is no better than guessing one value for all (rev-vdW-DF2 was 50% off, and misses). The worst was four times too high, in a perfect layer that left its fragments no free site, and 3 more layers gave no value. The 10 chances that a precursor reacts at a collision were 4.2 decades off, too high in 8, which misses, and is no better than guessing one value for all (rev-vdW-DF2 was 4.0 decades off, too high in 8, and misses). About half of those references are our estimates from the dose that saturates a face, whereas the calculation is for its best site. The 12 chances that H₂ or CH₄ reacts at a collision with a metal were 1.6 decades off, too high in 12, which passes (rev-vdW-DF2 was 1.0 decades off, too high in 10, and passes). The 43 full layers' densities were 27% off, which misses. On metals the outcome was right for 42 of 43 molecules that react on heating, and 18 of 27 that leave whole, which misses. Another 5 of its slowest cases hadn't ended. No rate was checked for a precursor of Mo, Ru or Hf, on a native oxide, or for any precursor on a layer.", "Of 30 random early layers that were searched again, twice as hard and from another seed, 28 (nine on conductors) were compared in r²SCAN+rVV10, as the other two had since been given another form. The full layer's count changed in 10 (36%), by one molecule in seven and by two in three, so its density is rough. At the same coverage the mean energy of adding moved by 0.05 eV on average (4% of its mean size), either way. The first molecule's moved by over 0.1 eV in five, and by 0.69 eV (32%) at most.", "A real native oxide is disordered, has the metal beneath it, and is closer to Co(OH)₂ and rock-salt CoO, whose Co has six bonds. Wurtzite stands in for those because a rock-salt slab had several orbital states within about 0.1 eV, between which repeated runs differed. No Hubbard U is applied to Co.", "Every molecule takes one form, that of the first on the clean face, and counts only if it lies about as close to the face as that. Later reactions, such as further bonds to the face or cross-links, are left out, as are the barriers to adding each molecule. The cell holds a whole number of molecules, so the density comes in steps of 0.71 per nm². A real layer has disorder and gaps that so small a cell can't show.", "Energies are electronic ones, extrapolated to no smearing, with no zero-point, thermal or entropy terms and no spin–orbit coupling. They hold for this slab and coverage, and the slab's size wasn't varied for this case.", "These are calculated steps on ideal slabs, and no forecast of whether or where a film grows, even where the methods agree. A rule that we built on such steps called 22 of 50 published cases of selective deposition rightly (44%), where always saying “no selectivity” gets 25.", "On the cobalt oxide, rev-vdW-DF2 and optB88-vdW nearly close the slab's gap (to 0.1 and 0.2 eV, against 0.9 in r²SCAN+rVV10 and 2.6 in HSE06-D3(BJ)), so their values there deserve less trust. For two layers' loss by heat they put the products 0.4 to 1.1 eV (18 to 36%) below r²SCAN+rVV10's, where HSE06-D3(BJ) put them 0.3 eV above."], "coverages": {"about": "An energy of adding is the equation's, for each molecule that was added since the row before, and is negative where that is favourable. Heights are those of each molecule's top atom above the clean face's four highest heavy atoms. The hidden share and the widest opening (a circle's diameter) are of the molecules' van der Waals spheres, seen from straight above. The spacing is the mean distance to the nearest molecule's foot. Charges are Bader's, for each molecule's largest fragment. All but the energies are r²SCAN+rVV10's.", "in_order": [{"molecules": 0, "per_nm2": 0.0, "protons_on_the_face": {"O–H": 8}, "dipole_e_Å": -0.71, "cell's_moment_muB": 0.0, "levels_from_the_vacuum_eV": {"highest_filled": -4.2, "lowest_empty": -3.26}}, {"molecules": 1, "per_nm2": 0.7, "energy_of_adding_eV": {"r²SCAN+rVV10": -1.21, "rev-vdW-DF2": -1.02, "optB88-vdW": -1.2, "HSE06-D3(BJ)": -1.22}, "bonds_to_the_face": {"Si–O": {"for_each_molecule": 1.0, "mean_Å": 1.63}}, "hydrogen_bonds": {"the face's O–H to its N": {"for_each_molecule": 1.0, "mean_Å": 1.83}}, "heights_Å": [4.0], "spacing_Å": 12.7, "hidden_share": 0.29, "widest_opening_Å": 7.5, "charge_e": 0.84, "protons_on_the_face": {"O–H": 7}, "dipole_e_Å": -0.48, "cell's_moment_muB": 0.0, "levels_from_the_vacuum_eV": {"highest_filled": -3.89, "lowest_empty": -2.96}}, {"molecules": 2, "per_nm2": 1.4, "bonds_to_the_face": {"Si–O": {"for_each_molecule": 1.0, "mean_Å": 1.63}}, "hydrogen_bonds": {"the face's O–H to its N": {"for_each_molecule": 1.0, "mean_Å": 1.94}}, "heights_Å": [3.9, 4.3], "spacing_Å": 6.2, "hidden_share": 0.57, "widest_opening_Å": 5.6, "charge_e": 0.83, "protons_on_the_face": {"O–H": 6}, "dipole_e_Å": -0.38, "cell's_moment_muB": 0.0, "levels_from_the_vacuum_eV": {"highest_filled": -3.76, "lowest_empty": -2.83}}, {"molecules": 3, "per_nm2": 2.1, "bonds_to_the_face": {"Si–O": {"for_each_molecule": 1.0, "mean_Å": 1.63}}, "hydrogen_bonds": {"the face's O–H to its N": {"for_each_molecule": 1.0, "mean_Å": 1.97}}, "heights_Å": [4.1, 4.2, 4.4], "spacing_Å": 5.8, "hidden_share": 0.81, "widest_opening_Å": 4.0, "charge_e": 0.81, "protons_on_the_face": {"O–H": 5}, "dipole_e_Å": -0.13, "cell's_moment_muB": 0.0, "levels_from_the_vacuum_eV": {"highest_filled": -3.47, "lowest_empty": -2.52}}, {"molecules": 4, "per_nm2": 2.8, "is": "the full layer", "bonds_to_the_face": {"Si–O": {"for_each_molecule": 1.0, "mean_Å": 1.62}}, "hydrogen_bonds": {"the face's O–H to its N": {"for_each_molecule": 1.0, "mean_Å": 1.97}}, "heights_Å": [4.3, 4.3, 4.4, 4.4], "spacing_Å": 5.6, "hidden_share": 0.99, "widest_opening_Å": 0.4, "charge_e": 0.8, "protons_on_the_face": {"O–H": 4}, "dipole_e_Å": 0.05, "cell's_moment_muB": 0.0, "levels_from_the_vacuum_eV": {"highest_filled": -3.26, "lowest_empty": -2.26}}, {"molecules": 5, "per_nm2": 3.6, "is": "one more than the full layer", "bonds_to_the_face": {"Si–O": {"for_each_molecule": 1.0, "mean_Å": 1.63}}, "hydrogen_bonds": {"the face's O–H to its N": {"for_each_molecule": 0.4, "mean_Å": 1.84}}, "heights_Å": [4.3, 4.5, 4.6, 4.7, 4.8], "spacing_Å": 4.5, "hidden_share": 1.0, "widest_opening_Å": 0.1, "charge_e": 0.8, "protons_on_the_face": {"O–H": 3}, "dipole_e_Å": -0.31, "cell's_moment_muB": 0.0, "levels_from_the_vacuum_eV": {"highest_filled": -3.72, "lowest_empty": -2.67}}]}, "full_layer": {"criterion": "By our own criterion the layer is full once further molecules would each gain over 0.5 eV less than the first, on average. That is the least limit that we use.", "molecules": 4, "per_nm2": 2.8, "count_by_each_method_among_the_listed_coverages": {"r²SCAN+rVV10": 4, "rev-vdW-DF2": 4, "optB88-vdW": 4, "HSE06-D3(BJ)": 4}}, "values": [{"quantity": "the energy of adding the first molecule", "eV": {"r²SCAN+rVV10": -1.21, "rev-vdW-DF2": -1.02, "optB88-vdW": -1.2, "HSE06-D3(BJ)": -1.22}, "agreement": "The slab's 4 methods with dispersion agree on the sign, and span 0.20 eV, or 17% of r²SCAN+rVV10's value."}, {"quantity": "the mean energy of adding a molecule, up to the full layer", "eV": {"r²SCAN+rVV10": -1.17, "rev-vdW-DF2": -0.91, "optB88-vdW": -1.15, "HSE06-D3(BJ)": -1.19}, "agreement": "The slab's 4 methods with dispersion agree on the sign, and span 0.28 eV, or 24% of r²SCAN+rVV10's value."}], "structure": {"about": "The full layer as r²SCAN+rVV10 relaxed it, in Å, without the hydrogens on carbon. The vacuum lies along +z.", "cell_in_the_plane": [[12.74, 0.0], [-6.37, 11.03]], "molecules": ["Si 5.83 4.48 15.72; C 4.66 3.02 15.61; C 5.11 5.87 16.74; C 7.01 3.32 17.89; N 7.25 3.84 16.55; C 8.45 4.65 16.54", "Si 2.65 10.00 15.72; C 1.48 8.54 15.61; C 1.93 11.38 16.74; C 3.83 8.83 17.89; N 4.07 9.35 16.55; C 5.27 10.16 16.54", "Si 0.50 2.71 15.69; C 1.33 1.39 16.72; C -1.35 2.44 15.59; C 1.95 4.90 16.53; N 0.65 4.26 16.53; C 0.07 4.31 17.86", "Si -2.68 8.22 15.69; C -1.85 6.90 16.72; C -4.53 7.95 15.59; C -3.11 9.82 17.86; N -2.53 9.77 16.52; C -1.23 10.41 16.53"], "atoms_of_the_face_that_they_are_bonded_to": "O 1.19 2.78 14.22; O -1.99 8.29 14.22; O 6.24 5.04 14.26; O 3.05 10.56 14.26"}, "notes_on_the_results": {"doubts": ["The direct exchange is slow. This form is taken to come instead from the faster scission of the Si–N bond, whose amide then takes a proton of the face's and leaves as the amine, by steps whose barriers weren't calculated."]}, "run_times": ["search for a layer's packing with the learned potential PET-MAD and D3(BJ), 5 runs (138 to 210 atoms): 390 to 814 s each on 32 vCPUs (AMD EPYC).", "r²SCAN+rVV10 relaxation, with the learned potential PET-MAD, given Zn for Co, choosing the steps, 3 runs (120 to 171 atoms): 350 to 1,684 s each on 16 vCPUs (AMD EPYC, Intel Xeon).", "r²SCAN+rVV10 single point, with a search for lower electronic states, 8 runs (120 to 205 atoms): 308 to 3,957 s each on 16 vCPUs (AMD EPYC, Intel Xeon).", "anneals by molecular dynamics, and relaxations with a learned potential, and not DFT, 5 runs (137 to 205 atoms): 131 to 229 s each on one shared H100.", "r²SCAN+rVV10 start of a relaxation, with the learned potential PET-MAD, given Zn for Co, choosing the steps, 25 runs (137 to 205 atoms): 281 to 2,290 s each on 16 vCPUs (AMD EPYC, Intel Xeon).", "r²SCAN+rVV10 relaxation of a molecule in the DFT code, with the learned potential PET-MAD choosing the steps, 2 runs (10 to 27 atoms): 41 to 44 s each on 8 vCPUs (AMD EPYC, Intel Xeon).", "r²SCAN+rVV10 single point of a molecule in the DFT code, with a search for lower electronic states, 2 runs (10 to 27 atoms): 43 to 46 s each on 8 vCPUs (AMD EPYC, Intel Xeon).", "search for a layer's weakest molecule with the learned potential PET-MAD and D3(BJ) (192 atoms): 59 s on 16 vCPUs (AMD EPYC).", "rev-vdW-DF2 single point, with a search for lower electronic states, 7 runs (120 to 205 atoms): 156 to 564 s each on 16 vCPUs (AMD EPYC, Intel Xeon).", "optB88-vdW single point, with a search for lower electronic states, 7 runs (120 to 205 atoms): 144 to 508 s each on 16 vCPUs (AMD EPYC, Intel Xeon).", "HSE06-D3(BJ) single point, with a search for lower electronic states (120 atoms): 35 s on one H200.", "HSE06-D3(BJ) single point, with a search for lower electronic states, 6 runs (137 to 205 atoms): 1,700 to 7,443 s each on 16 vCPUs (AMD EPYC, Intel Xeon).", "rev-vdW-DF2 single point of a molecule in the DFT code, with a search for lower electronic states, 2 runs (10 to 27 atoms): 36 to 42 s each on 8 vCPUs (AMD EPYC, Intel Xeon).", "optB88-vdW single point of a molecule in the DFT code, with a search for lower electronic states, 2 runs (10 to 27 atoms): 37 to 41 s each on 8 vCPUs (AMD EPYC, Intel Xeon).", "HSE06-D3(BJ) single point of a molecule in the DFT code, with a search for lower electronic states (27 atoms): 10 s on one H200.", "HSE06-D3(BJ) single point of a molecule in the DFT code, with a search for lower electronic states (10 atoms): 50 s on 8 vCPUs (Intel Xeon)."]}